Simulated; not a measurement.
{"material": "amorphous B₆₀N₂₇H₈Si₅ at 2.475 g/cm³", "family": "covalent amorphous films", "design": {"base": "B", "second": "N", "second_percent": 27, "third": "Si", "third_percent": 5, "fourth": "H", "fourth_percent": 8, "packing": 86}, "nominal_atomic_percent": {"B": 60.0, "H": 8.0, "N": 27.0, "Si": 5.0}, "method": "One cell of this glass, which learned potentials quenched from the melt and DFT then relaxed. One cell's values scatter about the glass's. Springs hindered gas molecules from forming while it was hot, and where there is Si they also hinder any O from bonding to C or H. The density is an input. So fast a quench leaves far more dangling bonds than a real film has, and the composition may really crystallise or unmix. VASP then calculated the cells in r²SCAN+rVV10 at one k-point, without spin. A learned potential proposes how the ions follow a strain or a field, and directions in which it slides are pinned. That can leave one cell's modulus a fifth too high. The moduli are Voigt's averages, an upper bound. Neighbours are counted within 0.4 Å of the sum of their covalent radii but not across four-membered rings, and their means are over the atoms other than hydrogen. The mean bond length averages each kind of bond's median, and leaves out bonds to hydrogen. The formation energy is from the elements' crystals and molecules, with no correction. The electrons' responses are plain r²SCAN's. The spectrum is of independent electrons on a finer mesh, with the empty bands raised by HSE06's shift. The index is at 633 nm, from ε∞ in a finite field, with that spectrum's dispersion.", "check_against_measurements": {"summary": "Against measurements on deposited films, at their measured densities, this method's mean error, and its root-mean-square error in a change, were: Young's modulus 15% high and 31% (9 cases, and 4 with no value); index 31% high and 76% (10 cases, and 7 with no value); dielectric constant κ 4% low and 23% (13 cases, and 1 with no value). Over amorphous materials of all sorts, they were 1% high and 2% for 50 bond lengths, and 1% high and 13% for 53 coordination numbers. The index did no better than predicting no change. No formation energy or thermal conductivity was compared.", "properties": {"Young's modulus": {"bar": "missed, with an error in a change of 31%, against a bar of 22% and 143% for predicting no change", "least_change_taken_as_resolved": "37%"}, "dielectric constant κ": {"bar": "missed, with an error in a change of 23%, against a bar of 15% and 40% for predicting no change", "least_change_taken_as_resolved": "27%"}, "mean bond length": {"bar": "missed, with an error in a change of 2.7% among films, against a bar of 2% and 22% for predicting no change", "least_change_taken_as_resolved": "4%"}, "mean coordination number": {"bar": "missed, with an error in a change of 13% (15% among films), against a bar of 10% and 69% for predicting no change", "least_change_taken_as_resolved": "17%"}}, "failed": {"refractive index": "an error in a change of 76%, against a bar of 3.5% and 18% for predicting no change"}}, "atoms_in_the_cell": {"B": 64, "H": 9, "N": 29, "Si": 5}, "density_g_per_cm3": 2.475, "youngs_modulus_gpa": 276.494, "mean_coordination": 4.316, "mean_bond_length_angstrom": 1.674, "formation_energy_ev_per_atom": -0.347, "pressure_gpa": 3.228, "bulk_modulus_gpa": 179.425, "shear_modulus_gpa": 111.206, "hse06_gap_between_levels_at_gamma_ev": 1.274, "failures": ["It gave no response to a field. Its ε∞ was very uneven or far too large, as a level in the gap can make it, and is left out."], "structure_from_the_learned_potential": {"cubic_cell_side_angstrom": 9.424, "positions_angstrom": {"B": [[4.904, 7.55, 7.321], [5.506, 6.184, 8.122], [4.179, 3.06, 7.093], [4.63, 1.804, 0.762], [1.683, 3.797, 1.231], [6.241, 1.713, 8.05], [7.119, 4.172, 1.893], [6.478, 5.866, 1.636], [4.542, 7.603, 5.674], [1.071, 2.42, 8.445], [4.198, 1.602, 3.396], [7.716, 8.037, 2.725], [2.162, 4.839, 3.672], [5.428, 4.521, 1.238], [3.792, 0.093, 8.406], [8.234, 3.797, 0.484], [1.46, 0.653, 8.374], [7.751, 8.989, 1.281], [0.85, 6.847, 3.26], [9.321, 8.246, 3.624], [8.896, 6.566, 4.438], [7.523, 1.013, 4.318], [2.004, 1.225, 4.629], [1.892, 3.608, 6.231], [3.824, 8.693, 2.631], [0.273, 5.421, 5.516], [1.165, 6.371, 6.661], [3.627, 3.018, 4.603], [8.468, 1.158, 1.493], [1.928, 8.311, 1.139], [4.367, 3.763, 2.293], [5.884, 7.104, 2.639], [6.889, 6.532, 9.229], [6.472, 3.392, 0.341], [0.474, 5.735, 1.884], [5.198, 4.526, 8.794], [4.662, 5.147, 4.524], [3.562, 8.777, 4.691], [5.519, 8.852, 4.451], [6.241, 3.319, 4.572], [8.368, 0.203, 2.917], [7.399, 7.286, 5.04], [8.271, 5.321, 8.872], [7.639, 3.194, 3.343], [1.977, 8.823, 6.495], [9.212, 1.243, 8.384], [8.68, 6.557, 2.711], [7.654, 2.576, 5.058], [9.324, 8.166, 5.332], [2.504, 4.566, 8.253], [1.773, 6.006, 0.788], [2.246, 1.449, 0.141], [7.383, 1.64, 2.667], [5.695, 1.728, 5.635], [7.642, 0.655, 7.817], [9.135, 0.377, 4.563], [5.219, 5.973, 0.343], [6.848, 5.321, 7.826], [4.041, 6.929, 1.001], [3.166, 7.091, 4.335], [9.283, 2.327, 0.532], [8.178, 5.444, 1.255], [6.822, 1.014, 1.128], [7.423, 3.846, 8.378]], "H": [[9.254, 5.707, 8.343], [0.797, 8.446, 0.848], [0.327, 0.077, 8.646], [8.537, 4.818, 5.911], [2.8, 6.659, 7.856], [8.461, 8.431, 0.501], [6.209, 1.078, 2.273], [1.017, 8.194, 3.056], [2.175, 0.568, 2.398]], "N": [[0.938, 7.824, 6.338], [6.348, 0.426, 5.185], [2.827, 2.027, 3.814], [0.617, 1.536, 4.557], [1.155, 4.208, 5.017], [5.922, 4.663, 4.961], [4.467, 0.114, 3.598], [2.219, 5.911, 7.495], [2.2, 4.739, 0.331], [1.431, 2.467, 0.714], [5.035, 2.4, 4.49], [3.227, 3.226, 5.997], [2.109, 6.34, 3.75], [5.282, 2.075, 7.008], [1.483, 3.545, 7.639], [4.958, 8.69, 8.269], [6.013, 1.917, 0.167], [2.508, 9.227, 7.771], [4.602, 7.609, 2.126], [4.396, 2.364, 2.076], [3.712, 4.311, 3.661], [4.006, 3.96, 8.162], [2.527, 0.132, 5.36], [1.161, 4.287, 2.564], [2.592, 9.134, 2.058], [4.262, 6.41, 4.895], [3.646, 1.156, 0.0], [6.504, 7.795, 3.808], [2.634, 7.146, 0.702]], "Si": [[6.651, 8.569, 8.909], [0.212, 3.143, 3.888], [7.045, 5.601, 5.914], [7.587, 9.035, 6.169], [8.119, 2.515, 7.02]]}}, "structure_relaxed_by_dft": {"cubic_cell_side_angstrom": 9.424, "positions_angstrom": {"B": [[4.893, 7.528, 7.374], [5.53, 6.177, 8.168], [4.188, 3.078, 7.128], [4.609, 1.836, 0.745], [1.653, 3.764, 1.287], [6.27, 1.731, 8.081], [7.208, 4.242, 1.827], [6.499, 5.868, 1.643], [4.566, 7.551, 5.685], [1.069, 2.424, 8.437], [4.171, 1.579, 3.409], [7.691, 8.13, 2.747], [2.156, 4.778, 3.66], [5.476, 4.515, 1.269], [3.792, 0.1, 8.392], [8.242, 3.812, 0.399], [1.435, 0.626, 8.363], [7.689, 9.051, 1.324], [0.825, 6.818, 3.185], [9.34, 8.315, 3.602], [8.876, 6.481, 4.401], [7.481, 0.966, 4.377], [2.054, 1.175, 4.733], [1.933, 3.64, 6.264], [3.861, 8.714, 2.575], [0.272, 5.395, 5.522], [1.127, 6.342, 6.693], [3.648, 3.014, 4.632], [8.461, 1.302, 1.611], [1.962, 8.335, 1.114], [4.377, 3.752, 2.308], [5.878, 7.085, 2.649], [6.947, 6.526, 9.265], [6.477, 3.417, 0.329], [0.268, 6.209, 1.579], [5.243, 4.504, 8.798], [4.652, 5.119, 4.511], [3.547, 8.721, 4.67], [5.499, 8.813, 4.47], [6.262, 3.301, 4.512], [8.38, 0.251, 2.993], [7.42, 7.271, 5.009], [8.256, 5.257, 8.74], [7.644, 3.289, 3.22], [1.952, 8.76, 6.532], [9.229, 1.234, 8.401], [8.606, 6.675, 2.706], [7.756, 2.59, 4.84], [9.269, 8.088, 5.332], [2.501, 4.576, 8.328], [1.748, 6.053, 0.758], [2.242, 1.467, 0.115], [7.277, 1.651, 2.788], [5.563, 1.615, 5.685], [7.674, 0.695, 7.802], [9.121, 0.358, 4.662], [5.206, 5.967, 0.357], [6.814, 5.315, 7.739], [4.042, 6.913, 0.99], [3.14, 7.034, 4.282], [9.26, 2.331, 0.497], [8.135, 5.594, 1.029], [6.822, 1.089, 1.159], [7.362, 3.818, 8.33]], "H": [[9.211, 5.585, 8.128], [0.817, 8.486, 0.85], [0.285, 0.048, 8.617], [8.613, 4.772, 6.027], [2.712, 6.695, 7.957], [8.527, 8.638, 0.576], [6.16, 1.092, 2.312], [1.04, 8.285, 3.073], [2.218, 0.6, 2.387]], "N": [[0.875, 7.794, 6.364], [6.298, 0.387, 5.252], [2.838, 1.985, 3.898], [0.662, 1.477, 4.686], [1.201, 4.211, 5.053], [5.957, 4.652, 4.871], [4.448, 0.079, 3.622], [2.205, 5.915, 7.544], [2.161, 4.741, 0.41], [1.407, 2.46, 0.681], [5.066, 2.359, 4.519], [3.267, 3.246, 6.026], [2.093, 6.302, 3.644], [5.291, 2.07, 7.028], [1.501, 3.537, 7.658], [4.987, 8.716, 8.245], [6.01, 1.937, 0.185], [2.479, 9.176, 7.807], [4.619, 7.615, 2.108], [4.357, 2.342, 2.079], [3.719, 4.283, 3.672], [4.017, 3.948, 8.222], [2.562, 0.033, 5.403], [1.257, 4.022, 2.66], [2.622, 9.162, 2.035], [4.225, 6.37, 4.912], [3.647, 1.161, 9.394], [6.505, 7.814, 3.82], [2.645, 7.168, 0.672]], "Si": [[6.667, 8.604, 8.936], [0.403, 3.075, 3.923], [7.097, 5.556, 5.843], [7.624, 9.064, 6.166], [8.104, 2.542, 6.938]]}}, "run_times": ["melt and quenches on learned NEPs in LAMMPS, and an anneal on PET-MAD-S 1.6, 6 runs (103 to 108 atoms): 3,476 to 4,689 s each on 4 vCPUs (AMD EPYC, Intel Xeon).", "r²SCAN+rVV10 relaxation in VASP, 6 runs (103 to 108 atoms): 431 to 1,007 s each on 16 vCPUs (AMD EPYC).", "r²SCAN response to a field in VASP, 4 runs (103 to 108 atoms): 410 to 1,086 s each on 16 vCPUs (AMD EPYC, Intel Xeon).", "r²SCAN+rVV10 force constants in VASP, with no result, 3 runs: 361 to 559 s each on 16 vCPUs (AMD EPYC).", "r²SCAN+rVV10 elastic constants in VASP, with no result: 499 s on 16 vCPUs (AMD EPYC).", "HSE06 levels in VASP, 4 runs (103 to 108 atoms): 48 to 86 s each on 16 vCPUs (AMD EPYC, Intel Xeon).", "r²SCAN optical spectrum in VASP, 4 runs (103 to 108 atoms): 163 to 336 s each on 16 vCPUs (AMD EPYC).", "r²SCAN+rVV10 force constants in VASP (108 atoms): 430 s on 16 vCPUs (AMD EPYC).", "r²SCAN+rVV10 elastic constants in VASP, 5 runs (103 to 108 atoms): 856 to 1,697 s each on 16 vCPUs (AMD EPYC)."]}